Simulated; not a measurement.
{"formula": "Ti2IrPt5", "space_group": "Pbam", "property": "optical response and colour of a metal", "method": {"name": "r²SCAN", "program": "dft", "known_error": "In our tests on 21 metals, its reflectance near 633 nm missed the measured one by 4 percentage points in the median, but by 19 to 28 in copper, TiN and AuAl₂, and in an earlier test by 38 in VN."}, "notes": ["The spectrum is that of independent particles, without local fields or spin–orbit coupling. The free electrons' damping isn't calculated, but taken as 0.1 eV. The transitions between bands are smeared by 0.1 eV, and their lifetimes, which would smooth peaks and dips, are left out.", "A reflectance is a flat surface's at normal incidence, and the colour is that of its mirror reflection in daylight. They and ε are means over polarisations. The film is free-standing and has that mean ε, and the sunlight is AM1.5G. The sphere is far smaller than the wavelength, and a value for a range is a mean over photon energy.", "The lowest plasmon is taken as the first energy at which ε₁ rises through zero with an ε₂ under 2, or under 5 if that zero is sharp."], "values": {"unscreened_plasma_energy_of_free_electrons_eV": 3.24, "least_unscreened_plasma_energy_over_polarisations_eV": 3.07, "polarisation_of_plasmon_and_onset": "along a", "lowest_plasmon_eV": null, "interband_onset_eV": null, "reflectance_percent": {"450 nm": 67, "550 nm": 61, "633 nm": 61, "650 nm": 60}, "permittivity_at_633_nm": {"ε1": 20, "ε2": 41}, "interband_ε2": {"0.5 eV": 34, "0.75 eV": 43, "1 eV": 42, "1.25 eV": 32, "1.5 eV": 28, "2 eV": 41, "3 eV": 34, "5 eV": 7.3}, "colour_CIELAB": {"L*": 83, "a*": 1, "b*": -4, "C*": 5}, "sunlight_absorbed_by_an_opaque_piece_percent": 39, "daylight_through_a_10_nm_film_percent": 9, "width_of_hyperbolic_range_eV": 0.0, "absorption_of_a_small_sphere_in_water_um2_per_um3": {"400 to 700 nm": 5.8, "700 to 1350 nm": 2.8}, "mean_interband_ε2_from_800_to_2500_nm": 36}, "structure": {"cell": {"a": 5.536, "b": 11.078, "c": 3.889}, "sites": [["Ti", "4g", 0.2411, 0.1217, 0], ["Ir", "2b", 0, 0, 0.5], ["Pt", "2d", 0, 0.5, 0.5], ["Pt", "4g", 0.2485, 0.8763, 0], ["Pt", "4h", 0.0019, 0.7507, 0.5]], "relaxed_in": "r²SCAN", "starting_structure": "a calculated one from the Alexandria database"}, "ground_state": {"method": "r²SCAN", "program": "dft", "energy_above_hull_meV_per_atom": 1, "magnetic_order": "none"}, "notes_on_the_results": {"notes": ["The free electrons' plasma energy is 3.24 eV (3.5 along a, 3.1 along b and 3.1 along c). The plasmon is given for light polarised along a, where the crystal conducts best. That polarisation's ε₁ first rises through zero at 0.49 eV, but with an ε₂ of 41 that is too damped to count as a plasmon. That polarisation has no plasmon up to 24 eV.", "Up to 8 eV, the mean ε₂ of the transitions between bands has local peaks of 46 at 0.9 eV and 44 at 2.6 eV. For light polarised along a, the ε₂ of the transitions between bands is already over 1 at 0.3 eV, the lowest energy that is looked at, so no onset is given.", "The absorption of a small sphere of it in water has no strong, clear peak between 0.5 and 5 eV, but rises to 69 μm² per μm³ by 5 eV. The sphere's plasmon needs ε₁ near −3.5 and a small ε₂.", "From 0.41 eV to 0.49 eV, ε₁ is negative for one polarisation and positive for another, and that is the widest of several such stretches. But to count as hyperbolic it has to be larger in size than ε₂ in both, and no such range is 0.05 eV wide. Within that stretch it comes nearest at 0.46 eV, where ε is −6.2 + 45i along a, 8.7 + 50i along b and −6.6 + 43i along c."]}, "run_times": {"this_property": ["r²SCAN single point with independent-particle optics (16 atoms, 252 k-points, 126-point k-mesh for the optics, 285 bands, k·p interpolation between the k-points): 9.2 min on 4 vCPUs (Intel Xeon)."]}}